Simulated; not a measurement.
{"material": "amorphous Sc₀.₆Mg₀.₄O₁.₃ on InGaSb₂", "family": "amorphous insulators on silicon, germanium and other cubic channels", "design": {"channel": "InGaSb2", "host": "Sc", "guest": "Mg", "share": 0.4, "nitrogen": 0}, "what": "band alignment of amorphous Sc₀.₆Mg₀.₄O₁.₃ and InGaSb₂(001), as the mean of 10 stacks", "method": "A stack is periodic, with two abrupt interfaces on InGaSb₂(001), and has no native oxide, interlayer, hydrogen or fixed charge. Both of the channel's faces end in Ga and In. The insulator has just enough extra anions to take the electrons of the faces' cut bonds. The channel is an unstrained, ordered cell of eight atoms, and not a random alloy. The insulator was melted and quenched between the faces by the learned potential PET-MAD, with every mass set to 25 u, under restraints that keep the channel whole, its back bonds free of anions, the anions apart and the film unpolarised. Then r²SCAN relaxed it for up to about eight steps at one k-point, with the channel's inner planes held, and lined up the two sides by the potentials at their atoms. The insulator's edges are medians over 6 cells of the glass alone, which PET-MAD quenched and r²SCAN relaxed. They are from PBE0 with 1/ε∞ of exact exchange, in one snapshot of PET-MAD's zero-point and 300 K vibrations. The channel's edges are HSE06's at r²SCAN's lattice, with the valence edge raised as spin–orbit coupling raises r²SCAN's. The code is our DFT code, but for the channel's lattice and spin–orbit shift and the glass's ε∞, which are VASP's. The optical permittivity is from r²SCAN in VASP.", "check_against_measurements": {"summary": "This method failed its check, against internal photoemission from one group on 12 channels and photoemission from seven groups on silicon. Between channels, a change in the insulator's conduction edge over the channel's valence edge was 0.68 eV off (root mean square), where 0.5 was allowed and predicting no change gives 0.70. A change of insulator was 0.69 eV off for electrons, against 0.64, and 0.87 for holes, against 0.92. Without silica, both were about twice as far off as predicting no change. Against internal photoemission, the conduction edges of insulators other than silica lay 0.5 eV too low on silicon, on average, and 0.5 eV too high on germanium. Barriers for holes were 0.7 eV too high on average, and Al₂O₃'s and HfO₂'s on silicon 0.9 to 2.3 eV too high. Nine of the alloy channels weren't compared, SiGe among them. The channel's gap, which the barrier for electrons subtracts, is unchecked, as are the density, the permittivity and the bonds.", "properties": {}}, "caveats": ["The potential feels no long-range field, and it sets where the ions near the interface end up, and so the interface's dipole. Melting eight pairs again in r²SCAN moved their mean barriers by up to 0.7 eV, and the standard errors leave that out.", "A stack has a gap if r²SCAN gives it over 0.3 eV at its one k-point. The others are averaged in, and the mean is unsound if they are the majority.", "By our own rule, a cell is partly crystallised if its cations' strongest Bragg peak is over half a perfect crystal's. Glassy ones have 0.15 to 0.4 of it, and some lie between.", "The hybrid's gaps of these glasses can miss those of real films by about 2 eV either way. Silica's is 9.9 eV against a measured 8.9 (Afanas'ev and Stesmans, 2000)."], "caution": "Some of these results are doubtful; see the notes after them.", "percent_of_stacks_with_a_gap": 100.0, "channel_gap_ev": 0.12, "values": {"electron_barrier_ev": 3.097, "hole_barrier_ev": 2.835, "insulator_gap_ev": 6.053, "density_g_cm3": 3.403, "optical_permittivity": 3.7}, "standard_errors_of_sampling": {"electron_barrier_ev": 0.085, "hole_barrier_ev": 0.069, "insulator_gap_ev": 0.061, "density_g_cm3": 0.012, "optical_permittivity": 0.01}, "standard_deviation_between_stacks_ev": 0.203, "with_the_glass_edges_from": {"r2scan": {"electron_barrier_ev": 2.402, "hole_barrier_ev": 1.776}, "hse06": {"electron_barrier_ev": 2.781, "hole_barrier_ev": 2.494}, "dielectric_dependent_pbe0_at_rest": {"electron_barrier_ev": 3.187, "hole_barrier_ev": 3.013}}, "partly_crystallised_but_counted_with_the_rest": {"stacks": "0 of 10", "cells_of_the_glass": "1 of 6"}, "definitions": "The barrier for holes is the channel's valence edge less the insulator's, and that for electrons is the insulator's conduction edge less the channel's. By our own rule, the glass's valence edge passes over one filled level for every 20 anions, which in oxides usually puts it 0.2 to 0.7 eV under the highest, and with nitrogen can put it further. Its conduction edge passes over up to as many empty levels that are spread over fewer than ten atoms.", "notes_on_the_results": {"caveats": ["The channel has next to no gap in this calculation, and any that the real one has would lower the barrier for electrons."]}, "run_times": ["r²SCAN and HSE06 on the channel's crystal in our DFT code (8 atoms): 296 s on 16 vCPUs (Intel Xeon).", "melt, quench and vibrations of the glass with PET-MAD, 6 runs (115 atoms): 2,374 to 2,617 s each on 4 vCPUs (AMD EPYC).", "r²SCAN relaxation of the glass in our DFT code, 6 runs (115 atoms): 91 to 563 s each on 16 vCPUs (AMD EPYC, Intel Xeon).", "levels of the glass in our DFT code, once with HSE06 and twice with dielectric-dependent PBE0, 6 runs (115 atoms): 310 to 725 s each on 16 vCPUs (AMD EPYC, Intel Xeon).", "melt and quench of the insulator on the channel with PET-MAD, 10 runs (284 atoms): 1,223 to 1,966 s each on 16 vCPUs (AMD EPYC).", "r²SCAN relaxation of the stack in our DFT code, 10 runs (284 atoms): 447 to 1,170 s each on 16 vCPUs (AMD EPYC, Intel Xeon)."]}